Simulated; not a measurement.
{"formula": "YbB6", "space_group": "Pm-3m", "property": "relaxed structure and ground state", "method": {"name": "vdW-DF-cx", "program": "VASP 6.6.1", "in_general": "The crystal is relaxed with density functional theory in VASP, a plane-wave PAW code, using vdW-DF-cx, a nonlocal van der Waals functional, with spin. DFT starts from a learned potential's guess (PET-MAD or PET-OMat) where that lies near the starting structure, and from the starting structure too where the guess goes far. A few collinear magnetic orders are tried wherever a moment survives, and the relaxation keeps the starting symmetry unless such an order lowers it. All this is at 0 K, for perfectly ordered crystals, without zero-point energy, spin–orbit coupling or a Hubbard U. VASP gives the energies, forces and stresses, and our own optimiser moves the atoms and the cell, with the stress corrected for the finite cutoff."}, "notes": ["Yb's 4f electrons are in the valence. Functionals often place such levels poorly, and we haven't tested vdW-DF-cx on them."], "values": {"volume_Å3_per_atom": 9.92, "density_g_per_cm3": 5.69, "formation_energy_eV_per_atom": -0.408, "band_gap_eV": 0.0, "magnetic_order": "none"}, "structure": {"cell": {"a": 4.111}, "sites": [["Yb", "1a", 0, 0, 0], ["B", "6f", 0.1996, 0.5, 0.5]], "relaxed_in": "vdW-DF-cx", "starting_structure": "a calculated one from the Materials Project", "before_relaxation": {"space_group": "Pm-3m", "cell": {"a": 4.128}, "sites": [["Yb", "1a", 0, 0, 0], ["B", "6f", 0.2014, 0.5, 0.5]]}}, "notes_on_the_results": {"notes": ["Relaxed YbB₆: space group Pm-3m, 7 atoms in the primitive cell, 9.92 Å³ per atom, 5.69 g/cm³", "Neighbours: Yb has 24 B at 3.02 Å. B has 5 B (1 at 1.64 and 4 at 1.75 Å) and 4 Yb at 3.02 Å.", "Formation energy: −0.408 eV per atom, from fcc Yb (space group Fm-3m) and α-rhombohedral B (space group R-3m).", "Magnetism: no moments survive from a start with parallel spins.", "Band gap (vdW-DF-cx): none, as the valence and conduction bands overlap, by at least 0.05 eV. The density of states at the Fermi level, averaged over about 0.1 eV, is 0.25 per eV per atom."]}, "run_times": {"this_calculation": ["VASP, vdW-DF-cx single point, 3 runs (7 atoms): from 26 s (54 k-points, spin-polarised, light settings) to 43 s (686 k-points) on 16 vCPUs, summing to 98 s.", "The learned potential PET-OMat, finite-difference Hessian to precondition DFT's relaxation (7 atoms): 12 s on 4 vCPUs (Intel Xeon).", "VASP, vdW-DF-cx relaxation (7 atoms, 7×7×7 k-mesh, 3 steps): 50 s on 16 vCPUs (Intel Xeon).", "VASP, vdW-DF-cx single point with band energies (7 atoms, 686 k-points, bands at 339 k-points): 77 s on 16 vCPUs (Intel Xeon).", "Together these used 61 vCPU-minutes."]}}